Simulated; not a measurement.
{"formula": "BiSb3Te6", "space_group": "R-3m", "property": "Bader charges", "method": {"name": "r²SCAN+rVV10, with Bader's analysis of the density", "program": "our DFT code", "known_error": "In our tests on over 100 crystals, our DFT code's and VASP's mean charges of an element differed by 0.01 e in the median, and by about 0.3 e at most, in perchlorates, where our DFT code's match a calculation with all the electrons."}, "notes": ["Sites are numbered by element in the order of the structure's list, and are given only where an element's atoms differ by 0.05 e or more.", "A Bader charge is not an oxidation state: in a salt it's usually smaller, and in an alloy it also counts how the atoms share the space.", "Our own script averages the atoms' charges, and gives any maximum of the density on a bond between two like atoms of a non-metal or metalloid to those atoms.", "The values leave out spin–orbit coupling.", "The remaining notes are on the crystal's structure and ground state.", "The ground state's band edges weren't searched for again with spin–orbit coupling, so its gap with that may be too wide. The ground state's two gaps alone don't show whether spin–orbit coupling has inverted the bands.", "Without spin–orbit coupling, the gap in r²SCAN+rVV10 of a compound of Pb, Bi or Po can be far wider than the real one, as it is in PbTe and Bi₂Te₃.", "With spin–orbit coupling a gap in r²SCAN+rVV10 is usually too narrow, unless the bands are inverted, so it needn't be nearer the real one than the gap without."], "values": {"mean_charges_e": {"Bi": 0.76, "Sb": 0.6, "Te": -0.43}, "charges_of_unlike_sites_e": {"Te1": -0.5, "Te2": -0.34, "Te3": -0.56, "Te4": -0.38}, "mean_basin_volumes_Å3": {"Bi": 26.9, "Sb": 25.9, "Te": 38.3}}, "structure": {"cell": {"a": 8.628, "c": 31.106}, "sites": [["Bi", "6c", 0, 0, 0.3984], ["Sb", "18h", 0.1659, 0.8341, 0.9363], ["Te", "3a", 0, 0, 0], ["Te", "6c", 0, 0, 0.2162], ["Te", "9e", 0.5, 0, 0], ["Te", "18h", 0.1621, 0.8379, 0.1192]], "relaxed_in": "r²SCAN+rVV10", "starting_structure": "an ordered model of a disordered alloy, made by putting other elements into a structure from the Materials Project or the Crystallography Open Database and relaxing it with the learned potential PET-OMat"}, "ground_state": {"method": "r²SCAN+rVV10", "program": "our DFT code", "energy_above_hull_meV_per_atom": 0, "magnetic_order": "none"}, "run_times": {"this_property": ["Our DFT code, r²SCAN+rVV10 single point with Bader charges (20 atoms, 108 k-points): 41 s on 16 vCPUs (Intel Xeon)."]}}